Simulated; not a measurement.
{"formula": "Ni6AuZnN2", "space_group": "Fm-3m", "property": "magnetocrystalline anisotropy and orbital moments", "method": {"name": "r²SCAN with spin–orbit coupling, by second variation with a local stand-in for r²SCAN's exchange–correlation kernel in the spins' response", "program": "dft", "known_error": "We haven't tested its orbital moments against measurements."}, "notes": ["Orbital moments are means over a site's atoms, within atomic spheres, in second variation, and positive where parallel to the atom's spin.", "The finest k-mesh has 343 points, with 69 empty bands and a smearing of 0.1 eV."], "caution": "The crystal's structure or ground state is in some doubt; see the notes after the results.", "values": {"anisotropy_constant_MJ_per_m3": null, "spin_magnetisation_T": 0.07, "orbital_moments_μB": {"spins along a": {"Ni": 0.012}}}, "structure": {"cell": {"a": 7.528}, "sites": [["Ni", "24d", 0, 0.25, 0.25], ["Au", "4a", 0, 0, 0], ["Zn", "4b", 0.5, 0.5, 0.5], ["N", "8c", 0.25, 0.25, 0.25]], "relaxed_in": "r²SCAN", "starting_structure": "a calculated one, made by putting other elements into a structure from the Materials Project or the Crystallography Open Database and relaxing it with the learned potential PET-OMat"}, "ground_state": {"method": "r²SCAN", "program": "dft", "energy_above_hull_meV_per_atom": 4, "magnetic_order": "ferromagnetic", "kind_of_order_is_decided_in_this_method": false}, "notes_on_the_results": {"notes": ["Spin–orbit coupling is added to the collinear state by second variation. In r²SCAN the spin moments within atomic spheres are Ni 0.10, N 0.03 μB.", "The crystal and its order are cubic, so to second order in the coupling no direction is favoured. The fourth-order constant that is left isn't calculated. In a metal it is usually some hundredths of a MJ/m³, but can be much more where an atom has a large orbital moment.", "The remaining notes are on the crystal's structure and ground state.", "The magnetic order is undecided, since the lowest states are too close to rank with confidence. DFT often gives a metal weak moments that the real one lacks, so this one's may not be real."]}, "run_times": {"this_property": ["r²SCAN single point with force-theorem magnetic anisotropy (10 atoms, 7×7×7 k-mesh, spin-polarised): 50 s on 4 vCPUs (AMD EPYC)."]}}